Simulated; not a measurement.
{"title": "Ca dissolved in CsCl-type RuSi", "series": ["Ca in silicides, on a metal's site", "Ca in silicides, on a non-metal's site", "Guests in CsCl-type RuSi, on the Ru site", "Guests in CsCl-type RuSi, on the Si site"], "method": "Plane-wave PAW DFT in our DFT code, in a neutral periodic cell of the ideal crystal, of fixed size, at 0 K, with no zero-point energy or spin–orbit coupling. The learned potential PET-OMat-S 1.0 proposed starting structures, and gives none of the values. r²SCAN relaxed them with quicker settings: a 2×2×2 k-mesh, a smearing of 0.2 eV, coarser grids, larger cores for a host's late metals, and plane waves that fade out around 390 eV. r²SCAN's energies are single points at those structures, on a 6×6×6 mesh (interpolated from a coarser one) with that cutoff at 450 eV and a search for lower electronic and magnetic states, and are extrapolated from a smearing of 0.1 eV to none. PBEsol, RPBE and optB86b-vdW gave single points on the coarse mesh, with spin only where r²SCAN has moments and with those structures stretched to each one's own lattice, and take r²SCAN's correction for the mesh.", "definitions": "A solution energy is that of putting one guest atom in the crystal, and is positive where that costs energy. The guest comes from face-centred cubic Ca. A removed host atom goes to a reservoir at either of two limits. Each is where the host meets that pure element (hexagonal close-packed Ru; diamond-cubic Si) or, if that comes first, where the other element's vacancies cost nothing. Each method has its own limits, which are named as in r²SCAN. These are outer bounds, which ignore antisites, the host's other compounds and any that the guest would form. A relaxation volume is by how much the defect would swell a free crystal, from the cell's pressure. The strain energy is roughly what that swelling would take off the solution energy, and hasn't been taken off. A route's highest saddle includes the making of any vacancy, and so is its activation energy in equilibrium, along its easiest direction. Routes and sites that aren't listed aren't compared, and may be lower.", "known_errors": "These solution energies haven't been checked against measurements. In compounds, activation energies were on average 51% off the measured ones, and 9 of 10 were too high. That misses our mark for the values. In tests, a final mesh 1.6 times as dense moved 9 solution energies by 0.03 eV on average (0.9% of their size, and 0.06 eV at most). Cells of twice the size moved 15 solution energies by 0.05 eV on average (1.4% of their size, and 0.19 eV at most). VASP in our DFT code's place moved 9 solution energies by 0.01 eV on average (0.3% of their size, and 0.03 eV at most).", "doubts": ["Some of these results are doubtful; see the notes after them."], "host": {"name": "CsCl-type RuSi", "structure": "CsCl type", "space_group": "Pm-3m (221)", "r²SCAN lattice constants, Å": [2.914, 2.914, 2.914], "r²SCAN bulk modulus, GPa": 279, "supercell": "108 sites, at least 12.36 Å from their images", "formation energy, eV per atom": {"r²SCAN": -0.65, "PBEsol": -0.71, "RPBE": -0.6, "optB86b-vdW": -0.59}, "r²SCAN mean Bader charges, e": {"Ru": -0.78, "Si": 0.78}, "r²SCAN chemical potentials, in eV from the pure elements'": {"Si-rich": {"Ru": -1.3, "Si": 0.0}}}, "sites": {"on the Ru site": {"solution energy, eV": {"against pure Ru": {"r²SCAN": 4.54, "PBEsol": 4.04, "RPBE": 4.05, "optB86b-vdW": 3.64}, "Ru-rich (where Si vacancies cost nothing)": {"r²SCAN": 3.51, "PBEsol": 3.53, "RPBE": 3.31, "optB86b-vdW": 3.07}, "Si-rich": {"r²SCAN": 3.24, "PBEsol": 2.61, "RPBE": 2.84, "optB86b-vdW": 2.46}}, "agreement": "r²SCAN, PBEsol, RPBE and optB86b-vdW put its value against pure Ru from 3.64 to 4.54 eV, a spread of 20% of r²SCAN's value.", "in r²SCAN": {"guest's nearest atoms' distances, Å": {"Si": [2.67, 2.67, 2.67, 2.67, 2.67, 2.67, 2.67, 2.67], "Ru": [2.94, 2.94, 2.94, 2.94, 2.95, 2.95]}, "guest's Bader charge, e": 1.09, "guest's Bader volume, Å³": 9.9, "guest's moment, μB": 0.0, "relaxation volume, Å³": 12.6, "those distances in the perfect crystal, Å": {"Si": [2.52, 2.52, 2.52, 2.52, 2.52, 2.52, 2.52, 2.52], "Ru": [2.91, 2.91, 2.91, 2.91, 2.91, 2.91]}, "guest's distance from the site, Å": 0.0, "largest move of a host atom, Å": 0.15, "strain energy of the fixed cell, eV": 0.1, "atoms around the guest (x y z from it, Å)": "Si -1.54 -1.54 -1.54; Si -1.54 1.54 -1.54; Si 1.54 -1.54 -1.54; Si 1.54 1.54 -1.54; Si -1.54 1.54 1.54; Si -1.54 -1.54 1.54; Si 1.54 -1.54 1.54; Si 1.54 1.54 1.54; Ru 0.00 -2.94 0.00; Ru -2.94 0.00 0.00; Ru 2.94 0.00 0.00; Ru 0.00 2.94 0.00; Ru 0.00 0.00 2.95; Ru 0.00 0.00 -2.95"}}, "on the Si site": {"solution energy, eV": {"against pure Si": {"r²SCAN": 1.18, "PBEsol": 1.47, "RPBE": 1.53}, "Ru-rich (where Si vacancies cost nothing)": {"PBEsol": 0.55, "RPBE": 1.06, "optB86b-vdW": 0.42}, "Si-rich": {"r²SCAN": 1.18, "PBEsol": 1.47, "RPBE": 1.53}}, "in r²SCAN": {"guest's nearest atoms' distances, Å": {"Ru": [2.65, 2.65, 2.65, 2.65, 2.65, 2.65, 2.65, 2.65], "Si": [2.92, 2.92, 2.92, 2.92, 2.92, 2.92]}, "guest's Bader charge, e": 1.11, "guest's Bader volume, Å³": 9.4, "guest's moment, μB": 0.0, "relaxation volume, Å³": 7.8, "those distances in the perfect crystal, Å": {"Ru": [2.52, 2.52, 2.52, 2.52, 2.52, 2.52, 2.52, 2.52], "Si": [2.91, 2.91, 2.91, 2.91, 2.91, 2.91]}, "guest's distance from the site, Å": 0.0, "largest move of a host atom, Å": 0.13, "strain energy of the fixed cell, eV": 0.04, "atoms around the guest (x y z from it, Å)": "Ru -1.53 -1.53 1.53; Ru -1.53 -1.53 -1.53; Ru 1.53 1.53 -1.53; Ru 1.53 1.53 1.53; Ru -1.53 1.53 1.53; Ru 1.53 -1.53 -1.53; Ru 1.53 -1.53 1.53; Ru -1.53 1.53 -1.53; Si 0.00 0.00 2.92; Si 0.00 0.00 -2.92; Si 2.92 0.00 0.00; Si -2.92 0.00 0.00; Si 0.00 -2.92 0.00; Si 0.00 2.92 0.00"}}}, "compared": {"Ru-rich (where Si vacancies cost nothing)": {"lowest of these sites": {"r²SCAN": "Si site", "PBEsol": "Si site", "RPBE": "Si site", "optB86b-vdW": "Si site"}, "each route's highest saddle over the guest on its lowest site, eV": {"by Ru vacancies": {"r²SCAN": 6.47, "PBEsol": 7.71, "RPBE": 6.16, "optB86b-vdW": 6.91}, "by Si vacancies": {"r²SCAN": 2.7, "PBEsol": 2.61, "RPBE": 2.32, "optB86b-vdW": 2.47}}, "lowest of these routes": {"r²SCAN": "by Si vacancies", "PBEsol": "by Si vacancies", "RPBE": "by Si vacancies", "optB86b-vdW": "by Si vacancies"}}, "Si-rich": {"lowest of these sites": {"r²SCAN": "Si site", "PBEsol": "Si site", "RPBE": "Si site", "optB86b-vdW": "Si site"}, "each route's highest saddle over the guest on its lowest site, eV": {"by Ru vacancies": {"r²SCAN": 5.65, "PBEsol": 4.95, "RPBE": 4.74, "optB86b-vdW": 5.1}, "by Si vacancies": {"r²SCAN": 2.97, "PBEsol": 3.53, "RPBE": 2.79, "optB86b-vdW": 3.07}}, "lowest of these routes": {"r²SCAN": "by Si vacancies", "PBEsol": "by Si vacancies", "RPBE": "by Si vacancies", "optB86b-vdW": "by Si vacancies"}}}, "notes_on_the_results": {"doubts": ["In r²SCAN the guest and a vacancy on the Ru sites still attract by 0.48 eV when 4.12 Å apart. If that comes from the cell's size, that site's solution, binding and activation energies are off by up to as much.", "In r²SCAN the guest and a vacancy on the Si sites still repel by 0.32 eV when 5.05 Å apart. If that comes from the cell's size, that site's solution, binding and activation energies are off by up to as much.", "The route by Ru vacancies has doubts, which its own record lists.", "The route by Si vacancies has doubts, which its own record lists."]}, "run_times": ["r²SCAN relaxation of the perfect supercell, in our DFT code (108 atoms): 90 s on 16 vCPUs (Intel Xeon).", "r²SCAN single points at the full cutoff, on the fine mesh with a search for lower electronic states, and on the coarse mesh, in our DFT code, 3 runs (108 atoms): 39 to 57 s each on one H100.", "single points in PBEsol, RPBE, optB86b-vdW, in our DFT code, 3 runs (108 atoms): 10 to 12 s each on one H100.", "relaxations of a reference crystal or molecule in each functional, in our DFT code, 8 runs (2 to 8 atoms): 6 to 19 s each on 8 vCPUs (AMD EPYC, Intel Xeon 6975P-C).", "a search for single sites' forms with the learned potential PET-OMat-S 1.0, which only proposes structures, 2 runs (108 atoms): 36 to 40 s each on 4 vCPUs (AMD EPYC).", "r²SCAN relaxations of one site, in our DFT code, 2 runs (108 atoms): 48 to 53 s each on 8 vCPUs (AMD EPYC 9755)."]}